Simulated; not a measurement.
{"formula": "CaV4O8", "space_group": "Cm", "property": "a calculation that gave no result", "of": {"calculation": "piezoelectricity"}, "method": {"name": "piezoelectricity, for the crystal as relaxed in r²SCAN+U (U = 1 eV on V)", "program": "dft"}, "notes": ["Perturbation theory here doesn't take r²SCAN+U with spin. So this calculation moves atoms for the vibrations and the Born charges, and takes the electronic permittivity from HSE06, or failing that from PBEsol. It also repeats the whole in PBEsol, for comparison.", "The remaining notes are on the crystal's structure and ground state.", "In our tests on oxides, the gap in r²SCAN with a U missed measured ones by 0.5 eV on average, and was about as often too wide as too narrow.", "r²SCAN+U can choose the wrong magnetic order, or give one to a crystal that really has none."], "caution": "Some of these results are doubtful; see the notes after them.", "structure": {"cell": {"a": 13.372, "b": 3.05, "c": 9.627, "beta": 132.2}, "sites": [["Ca", "2a", 0, 0, 0], ["V", "2a", 0.0711, 0, 0.7315], ["V", "2a", 0.2614, 0, 0.4063], ["V", "2a", 0.576, 0, 0.421], ["V", "2a", 0.7708, 0, 0.0886], ["O", "2a", 0.2099, 0, 0.5372], ["O", "2a", 0.2714, 0, 0.9575], ["O", "2a", 0.2433, 0, 0.1955], ["O", "2a", 0.5843, 0, 0.6204], ["O", "2a", 0.5657, 0, 0.8818], ["O", "2a", 0.6105, 0, 0.247], ["O", "2a", 0.8758, 0, 0.529], ["O", "2a", 0.9507, 0, 0.282]], "relaxed_in": "r²SCAN+U (U = 1 eV on V)", "starting_structure": "a calculated one from the Materials Project"}, "ground_state": {"method": "r²SCAN+U", "program": "dft", "energy_above_hull_meV_per_atom": 99, "magnetic_order": "antiferromagnetic", "kind_of_order_is_decided_in_this_method": false}, "notes_on_the_results": {"notes": ["Those differ slightly, which adds to the error of any difference between the runs, and can by itself fail a check.", "Under a small strain the magnetic atoms' orbitals changed their filling, so the response couldn't be followed.", "The remaining notes are on the crystal's structure and ground state.", "The crystal's relaxation moved far from the starting structure."]}, "run_times": {"this_calculation": ["r²SCAN+U finite-difference Γ-point phonons with their ground state (26 atoms, 150 k-points, spin-polarised): 3.3 h on 16 vCPUs (AMD EPYC).", "r²SCAN+U single point with Berry-phase polarisation, 53 runs (26 atoms, 432 k-points, spin-polarised): 6.2 to 18 min each on 32 vCPUs (AMD EPYC), summing to 9.5 h.", "HSE06 single point (26 atoms, 48 k-points, spin-polarised): 25 min on 16 vCPUs (AMD EPYC).", "HSE06 DFPT permittivity and Born charges with their ground state (26 atoms, 48 k-points, spin-polarised): 2.6 h on 32 vCPUs (AMD EPYC).", "r²SCAN+U single point with Berry-phase polarisation, 5 runs (26 atoms, 900 k-points, spin-polarised): 2.9 to 3.3 min each on 16 vCPUs (AMD EPYC), summing to 15 min.", "r²SCAN+U single point with Berry-phase polarisation (26 atoms, 900 k-points, spin-polarised): 3.2 min on 32 vCPUs (AMD EPYC).", "Together these used 451 vCPU-hours."]}}